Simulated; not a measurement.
{"formula": "WMo4Cr", "space_group": "P4/mmm", "property": "plasma frequency and Fermi velocity", "method": {"name": "r²SCAN", "program": "The DFT code and BoltzTraP2 26.3.1", "known_error": "In our tests on 28 metals, its plasma frequencies missed the measured ones by 13% in the median and were mostly too high, most of all in the magnets Fe and FeSn, at 1.7 and 2.6 times the measured."}, "notes": ["BoltzTraP2 interpolated the bands from 3641 irreducible k-points. The sums over the Fermi surface are at 300 K, without spin–orbit coupling. The plasma frequency is Drude's, unscreened. All electrons are taken to have one mean free path λ, which isn't calculated. Correlations that make electrons heavier are left out.", "These are the figures of the magnetic order that is given, and can change much with that order.", "The remaining notes are on the crystal's structure and ground state.", "r²SCAN puts the magnetic metals Cr, Fe and Co too low in energy beside many of their compounds, so one that has been made can seem unstable, most of all where that element is among its competing phases.", "r²SCAN can give a metal moments that are too large, or that the real one lacks, and can choose the wrong order."], "values": {"plasma_frequency_eV": 6.28, "rms_fermi_velocity_1e5_m_per_s": 7.09, "resistivity_times_mean_free_path_1e-16_ohm_m2": 9.47, "lowest_plasma_frequency_eV": 6.21, "highest_plasma_frequency_eV": 6.32, "resistivity_times_mean_free_path_along_best_axis_1e-16_ohm_m2": 9.38, "resistivity_times_mean_free_path_along_worst_axis_1e-16_ohm_m2": 9.52, "spin_polarisation_of_current_percent": -32}, "structure": {"cell": {"a": 3.116, "c": 9.319}, "sites": [["W", "1a", 0, 0, 0], ["Mo", "2g", 0, 0, 0.3399], ["Mo", "2h", 0.5, 0.5, 0.1712], ["Cr", "1d", 0.5, 0.5, 0.5]], "relaxed_in": "r²SCAN", "starting_structure": "a calculated one from the Alexandria database"}, "ground_state": {"method": "r²SCAN", "program": "dft", "energy_above_hull_meV_per_atom": 88, "magnetic_order": "ferromagnetic"}, "notes_on_the_results": {"notes": ["The plasma frequency is 6.32 eV in the ab plane and 6.21 along c, with a root mean square of 6.28.", "The resistivity times λ is 9.52 × 10⁻¹⁶ Ω m² in the ab plane and 9.38 along c, with a harmonic mean of 9.47.", "The mean plasma frequency is 3.66 eV for the majority spin and 5.11 eV for the minority spin, which add in squares. In these sums the two spins have 0.20 and 0.25 states per eV and atom, with root-mean-square velocities of 6.23 and 7.69 × 10⁵ m/s. With one relaxation time, the current's spin polarisation is 32%, in favour of the minority spin."]}, "run_times": {"this_property": ["r²SCAN single point with band energies (6 atoms, 968 k-points, bands at 98 k-points, spin-polarised): 25 s on 4 vCPUs (AMD EPYC).", "r²SCAN single point with band energies, 13 runs (6 atoms, 968 k-points, spin-polarised): from 12 s (bands at 320 k-points) to 17 s (bands at 728 k-points) on 16 vCPUs (AMD EPYC), summing to 3.2 min.", "BoltzTraP2, band interpolation and Boltzmann transport, 4 runs (6 atoms, 16 bands): from 21 s (98 irreducible k-points) to 49 s (1,380 irreducible k-points) on 4 vCPUs (AMD EPYC), summing to 2.0 min.", "BoltzTraP2, band interpolation and Boltzmann transport (6 atoms, 16 bands, 3,641 irreducible k-points): 88 s on 32 vCPUs (AMD EPYC).", "Together these used 1.8 vCPU-hours."]}}